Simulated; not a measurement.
{"formula": "C6H4N2O10Zn", "space_group": "C2/c", "property": "relaxed structure and formation energy", "method": {"name": "r²SCAN+rVV10", "program": "dft", "known_error": "On molecular and organic crystals with hydrogen in our tests, none with a Hubbard U, it put 14 formation energies 0.1 eV per atom below their measured enthalpies, and made volumes 5% too small, on average. Its competing phases and elements may have used any of our builds. Put on one zero, their energies agreed within 0.13 meV per atom in nine of ten, but about one magnetic run in fifty ended in another state."}, "notes": ["The hull is built from a list of measured and predicted phases of these elements, in the same method. Most of those were relaxed by a learned potential and then loosely by DFT, which in a few left the potential's cell as it was.", "An organic compound can lie far above the hull and still keep, since its bonds change only over high barriers.", "The groups are judged by their atoms' distances, and leave out bonds to metals.", "A label such as C1 counts that element's sites, in the structure's order.", "The formation energy is relative to hcp Zn, graphite, O₂ molecules, N₂ molecules and H₂ molecules.", "Our list of phases has no other structure of this formula, so none was compared.", "The gap in r²SCAN+rVV10 is typically 20 to 30% too narrow, by our tests."], "structure": {"cell": {"a": 16.36, "b": 6.374, "c": 9.704, "beta": 119.11}, "sites": [["Zn", "4e", 0, 0.0176, 0.25], ["C", "8f", 0.1544, 0.2342, 0.9745], ["C", "8f", 0.1839, 0.1421, 0.8592], ["C", "8f", 0.2243, 0.3265, 0.1143], ["O", "8f", 0.0459, 0.241, 0.4222], ["O", "8f", 0.0709, 0.2099, 0.9368], ["O", "8f", 0.1236, 0.0361, 0.7486], ["O", "8f", 0.1268, 0.4623, 0.2004], ["O", "8f", 0.2365, 0.1487, 0.626], ["N", "8f", 0.2032, 0.3851, 0.2356], ["H", "8f", -0.0012, 0.2729, 0.0417], ["H", "8f", 0.1052, 0.2146, 0.5164]], "relaxed_in": "r²SCAN+rVV10", "before_relaxation": {"source": "a calculated one from the Materials Cloud three-dimensional crystals database, as copied in the data set Massive Atomic Diversity", "space_group": "C2/c", "cell": {"a": 16.458, "b": 6.985, "c": 9.738, "beta": 120.42}, "sites": [["Zn", "4e", 0, 0.0162, 0.25], ["C", "8f", 0.1558, 0.2275, 0.9781], ["C", "8f", 0.1834, 0.1438, 0.8622], ["C", "8f", 0.2263, 0.321, 0.1156], ["O", "8f", 0.0416, 0.2138, 0.4253], ["O", "8f", 0.0724, 0.1987, 0.9419], ["O", "8f", 0.1228, 0.0408, 0.7531], ["O", "8f", 0.1284, 0.4551, 0.1931], ["O", "8f", 0.2306, 0.1295, 0.6235], ["N", "8f", 0.2062, 0.3871, 0.2344], ["H", "8f", 0.0033, 0.2334, 0.0364], ["H", "8f", 0.1041, 0.1897, 0.5198]]}}, "values": {"formation_energy_eV_per_atom": -0.66, "energy_above_hull_meV_per_atom": 449, "cohesive_energy_eV_per_atom": 4.81, "band_gap_eV": 2.23, "gap_is_direct": false, "least_direct_gap_eV": 2.25, "density_g_per_cm3": 2.48, "volume_Å3_per_atom": 9.61, "magnetic_order": "none", "covalent_groups_of_non_metals_per_formula_unit": {"C6N2O8": 1, "H2O": 2}, "dimensions_of_bonding": 1, "is_polar": false, "nearest_neighbours_Å": {"O–H": 0.97, "O–N": 1.23, "C–O": 1.24, "C–C": 1.41, "Zn–O": 2.04}, "neighbours": {"Zn": "6 O (2 at 2.04, 2 at 2.06 and 2 at 2.17 Å) [ZnO₆ octahedron, angles 76 to 99°]", "C1 and C2": "1 O at 1.24 to 1.25 Å and 2 C at 1.41 to 1.53 Å", "C3": "2 C at 1.41 Å and 1 N at 1.43 Å", "O1": "2 H at 0.97 Å (106° apart) and 1 Zn at 2.04 Å", "O2 and O3": "1 C at 1.24 to 1.25 Å and 1 Zn at 2.06 to 2.17 Å (C–O–Zn 113 to 117°)", "O4 and O5": "1 N at 1.23 to 1.24 Å", "N": "2 O at 1.23 and 1.24 Å (122° apart) and 1 C at 1.43 Å", "H1 and H2": "1 O at 0.97 Å, facing 1 O at 1.92 to 1.94 Å (O–H···O 153 to 154°)"}, "lowest_mixture_of_other_formulas": [{"formula": "CO2", "space_group": "Pa-3", "share_of_atoms": 0.261, "formation_energy_eV_per_atom": -1.384, "structure_is_from": "the Materials Project"}, {"formula": "C3H3O3N3", "space_group": "C2/c", "share_of_atoms": 0.261, "formation_energy_eV_per_atom": -0.711, "structure_is_from": "the Materials Project"}, {"formula": "ZnCO3", "space_group": "R-3c", "share_of_atoms": 0.217, "formation_energy_eV_per_atom": -1.623, "structure_is_from": "the Materials Project"}, {"formula": "NH4HCO3", "space_group": "Pccn", "share_of_atoms": 0.217, "formation_energy_eV_per_atom": -0.965, "structure_is_from": "the Materials Project"}, {"formula": "C", "share_of_atoms": 0.043}], "energy_above_that_mixture_meV_per_atom": 449}, "notes_on_the_results": {"notes": ["DFT reaches this structure both by itself and after a learned potential has taken the relaxation's first steps. No distortion of lower symmetry was looked for, except any that an order of spins or orbitals brings, so the crystal may be unstable against one.", "The strongest bonds, judged by their lengths, form chains, and the shortest contact between those is O–H at 1.92 Å. Between atoms other than H it is O–O at 2.83 Å.", "No moments survive from a start with parallel spins.", "The band gap is indirect, from Γ to a point near k = (1, 0.22, 0). The least direct gap lies at a point near k = (0, 0.15, 0). Here k is in the reciprocal axes of the conventional cell."]}, "run_times": {"relaxation_and_ground_state": ["The learned potential PET-MAD, first guess at the structure, which DFT may not use (46 atoms): 26 s on 4 vCPUs (AMD EPYC).", "r²SCAN+rVV10 single point, 2 runs (46 atoms, 24 k-points, spin-polarised): 23 to 31 s each on 4 vCPUs.", "r²SCAN+rVV10 relaxation, 3 runs (46 atoms): from 5 s (16 k-points, 6 steps) to 6 s (24 k-points, 11 steps) on one H100 GPU, summing to 16 s.", "r²SCAN+rVV10 relaxation (46 atoms, 100 k-points, 2 steps): 19 s on 16 vCPUs (Intel Xeon).", "r²SCAN+rVV10 single point with band energies (46 atoms, 24 k-points, bands at 75 k-points): 12 s on 16 vCPUs (AMD EPYC).", "r²SCAN+rVV10 single point with band energies (46 atoms, 24 k-points, bands at 29 k-points): 3 s on one H100 GPU.", "Together these used 14 vCPU-minutes and 19 s of an H100."]}}